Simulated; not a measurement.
{"formula": "CaSeO3", "space_group": "P2_1/c", "property": "large polarons", "method": {"name": "r²SCAN, by Fröhlich's model and Feynman's solution of it, from the band masses, the Born charges and the vibrations at Γ", "program": "dft", "known_error": "In our tests on six simple semiconductors and halides, the electrons' coupling lay within 20% of the value that follows from measurements in five (listed by Devreese, arXiv:cond-mat/0004497) and was half of it in CuCl (whose measured phonon we took from memory), and holes, edges of d or f bands and compounds of Pb, Bi or Po weren't tested."}, "notes": ["Spin–orbit coupling is left out. Where the edge is made of the p, d or f levels of Se, it can change a mass severalfold, and the other values change with the mass.", "Masses are in electron masses, at the polar phonons' energy from each band edge, and α is the Fröhlich coupling. The model leaves out short-range forces, which can trap a carrier whatever its α.", "Here k is in the reciprocal vectors of the cell that is given.", "The remaining notes are on the crystal's structure and ground state.", "The gap in r²SCAN is typically 20 to 30% too narrow, by our tests."], "caution": "The crystal's structure or ground state is in some doubt; see the notes after the results.", "structure": {"cell": {"a": 6.399, "b": 6.795, "c": 8.186, "beta": 127.24}, "sites": [["Ca", "4e", 0.1501, 0.1283, 0.3755], ["Se", "4e", 0.3549, 0.6625, 0.5978], ["O", "4e", 0.086, 0.6853, 0.981], ["O", "4e", 0.2109, 0.028, 0.9309], ["O", "4e", 0.397, 0.5841, 0.813]], "relaxed_in": "r²SCAN", "starting_structure": "a calculated one from the Materials Project"}, "values": {"electron_frohlich_coupling": 3.81, "electron_polaron_binding_meV": 222, "electron_polaron_mass_m_e": 3.9, "hole_frohlich_coupling": 6.55, "hole_polaron_binding_meV": null, "hole_polaron_mass_m_e": null, "mean_longitudinal_polar_phonon_meV": 55}, "ground_state": {"method": "r²SCAN", "program": "dft", "energy_above_hull_meV_per_atom": 0, "magnetic_order": "none"}, "notes_on_the_results": {"notes": ["ε∞ is 3.28 and ε₀ is 8.75, and 1/ε∞ − 1/ε₀, as a mean over directions, is 0.191. The longitudinal polar modes that screen most lie between 28 and 105 meV. One mean stands for them only roughly.", "Electrons, at a point near k = (0, 0.22, 0): the conductivity mass is 1.4, and α uses ⟨√m⟩² = 1.5. Summed over the polar modes, α is 3.81, and with a mean phonon of 55 meV the length √(ħ/2mω) is 6.8 Å. The polaron is bound by 222 meV, and its mass is 3.9. With the band's anisotropy, the coupling is taken to add to the polaron's mass as α = 4.25 would in a round band. By direction and band, the masses run from about 0.90 to 3.9 or more, so one mass stands for them only roughly.", "Holes, at the zone-boundary point k = (0.5, 0.5, −0.5): the conductivity mass is 4.2, and α uses ⟨√m⟩² = 4.6, over 2 bands. Summed over the polar modes, α is 6.55, and with a mean phonon of 56 meV the length √(ħ/2mω) is 3.9 Å. The polaron is bound by 415 meV, and its mass is 140. With the band's anisotropy, the coupling is taken to add to the polaron's mass as α = 8.05 would in a round band. The bands' mixing, which is left out, would make the polaron heavier. By direction and band, the masses run from about 1.8 to 17 or more, so one mass stands for them only roughly. The polaron's binding and mass count as no value, since so strongly coupled a carrier may well trap itself and hop, which a large polaron's model doesn't describe.", "The remaining notes are on the crystal's structure and ground state.", "Learned potentials relaxed some other structures of this formula and put them higher, and DFT didn't calculate them, so one may still be lower."]}, "run_times": {"this_property": ["r²SCAN DFPT Γ-point phonons, permittivity and Born charges with their ground state (20 atoms, 36 k-points): 5.0 min on 16 vCPUs (AMD EPYC).", "r²SCAN single point with band energies, 2 runs (20 atoms, 36 k-points): 13 s (bands at 105 k-points) and 20 s (bands at 197 k-points) on 16 vCPUs (AMD EPYC).", "r²SCAN single point with band energies, 3 runs (20 atoms, 36 k-points): from 6 s (bands at 1 k-point) to 8 s (bands at 11 k-points) on 4 vCPUs (AMD EPYC), summing to 22 s.", "Together these used 91 vCPU-minutes."]}}